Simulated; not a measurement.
{"formula": "Y2O2Te", "space_group": "I4/mmm", "property": "point defect", "of": {"defect": "Y vacancy"}, "method": {"name": "HSE06 supercell at one k-point, with the atoms held where r²SCAN left them after a search in PBEsol, and corrected for its size", "program": "VASP 6.6.1, with our DFT code for the band gap and the permittivities, and pydefect 0.10.1 for the correction", "known_error": "This sort of defect wasn't checked systematically, but donors' levels deeper than 0.1 eV were 0.3 eV from measured ones on average, and anion vacancies' 0.5 eV; it binds localised holes less deeply than our study in r²SCAN, by up to 2 eV in the widest gaps."}, "notes": ["Charges from +1 to −3 were calculated, in a supercell of 60 atoms whose images lie 11.1 Å apart. There, at one mean-value k-point, away from Γ, VASP relaxed 19 defect structures with PBEsol, and then, with r²SCAN, the best at each charge that the defect held. A relaxation stops, often at its first step in the second functional, once it is predicted to gain under 4 meV more in the first or 8 meV in the second, and that gain is counted. One that runs out of steps may have up to 50 meV left. The size correction (after Kumagai and Oba) uses a static permittivity of 14 to 28 by axis.", "At a charge of −1 or above, the vacancy's holes can bond the anions around it in many ways. So further starting structures brought those anions together, or moved one towards the empty site. The most promising new structures, if any, were also relaxed in r²SCAN, and count where it finds them clearly lower. A still lower one isn't ruled out.", "The remaining notes are on the crystal's structure and ground state.", "The gap in r²SCAN is typically 20 to 30% too narrow, by our tests."], "caution": "Some of these results are doubtful; see the notes after them.", "structure": {"cell": {"a": 3.924, "c": 12.464}, "sites": [["Y", "4e", 0, 0, 0.3367], ["O", "4d", 0, 0.5, 0.25], ["Te", "2a", 0, 0, 0]], "relaxed_in": "r²SCAN", "starting_structure": "a calculated one from the Materials Project"}, "values": {"host_band_gap_eV": 1.65, "stable_charges": null, "transition_levels": [{"charges": "0/-1", "above_valence_band_eV": null, "below_conduction_band_eV": null}, {"charges": "-1/-2", "above_valence_band_eV": null, "below_conduction_band_eV": null}, {"charges": "-2/-3", "above_valence_band_eV": 0.52, "below_conduction_band_eV": 1.13}]}, "ground_state": {"method": "r²SCAN", "program": "our DFT code", "energy_above_hull_meV_per_atom": 0, "magnetic_order": "none"}, "notes_on_the_results": {"notes": ["VASP then ran HSE06 on two of the defect's structures and on the perfect cell, with the atoms held. Those are the states that were stable in r²SCAN or might become so, and the hybrid hasn't tested any other charge. The valence-band top is the perfect cell's highest level, moved by r²SCAN's step from its k-point to the true top, and the gap of 1.7 eV is HSE06's by our DFT code. These values leave out spin–orbit coupling, which narrows the ground state's gap by 0.02 eV.", "As the Fermi level rises through the gap, the defect's charge seems to go from 0 to −1, then −2, then −3. (0/−1) isn't settled: at a charge of 0, a further hole may well be held like the one before it, but this method can't show by how much. (−1/−2) isn't settled: at a charge of −1, a further hole may well be held like the one before it, but this method can't show by how much. (−2/−3) lies 0.52 eV above the valence-band top and 1.13 eV below the conduction-band bottom. It isn't known whether the defect can turn positive.", "Counting from the valence-band top, the study from r²SCAN's energies, in the same gap, has (0/−1) not settled; (−1/−2) not settled; (−2/−3) at 0.60 eV. That study's energy at a charge of −2 isn't plain r²SCAN's, whose self-interaction tends to spread a carrier. The trapped hole's energy is taken from its orbital, as calculated in the same structure without that carrier. Not all of that study's levels are settled.", "At a charge of −3, its 4 nearest O (at first 2.24 Å away) move about 0.2 Å outwards. At a charge of −2, with one unpaired electron and 59% of the atoms' spin on two Te, its 4 nearest O (at first 2.24 Å away) move about 0.2 Å outwards.", "At a charge of −2 a carrier has a wide orbital, which in so small a cell gains up to 0.11 eV too much by exchange with itself, so it may be bound that much less. With self-interaction taken out, the study in r²SCAN traps a hole 0.60 eV from the valence-band top, at a charge of −2. Methods can differ by half an eV or more on such a carrier, even on one structure."]}, "run_times": {"this_property": ["Our DFT code, r²SCAN single point (5 atoms, 100 k-points): 4 s on 4 vCPUs (AMD EPYC).", "Our DFT code, HSE06 single point with band energies (5 atoms, 147 k-points, bands at 4 k-points): 6.1 min on 16 vCPUs (AMD EPYC).", "Our DFT code, r²SCAN single point with band energies (5 atoms, 243 k-points, bands at 4 k-points): 5 s on 4 vCPUs (AMD EPYC).", "Our DFT code, r²SCAN DFPT Γ-point phonons, permittivity and Born charges with their ground state (5 atoms, 147 k-points, further k-points of its own for the field's response): 34 s on 4 vCPUs (AMD EPYC).", "pydefect, finite-size charge corrections, 27 runs: 2 to 8 s each on 4 vCPUs, summing to 94 s.", "Its runs, timed or not, include those on the perfect crystal, and the semilocal search for the defect's structures."]}}